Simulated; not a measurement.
{"formula": "LiTaO3", "space_group": "P4mm", "property": "elastic stiffness", "method": {"name": "r²SCAN, from the stresses under strains of about 1% with the atoms relaxed, at 0 K", "program": "dft", "known_error": "In our tests of r²SCAN on semiconductors and insulators without moments, the bulk modulus was typically 6% from the measured one (167 crystals), and the shear modulus 4%, mostly too high (57)."}, "notes": ["The constants are the independent ones, in Voigt's notation, with x along a and y in the plane of a and b.", "The first three moduli are a polycrystal's, as Hill's means of Reuss's and Voigt's bounds, and they give the sound speeds and the Debye temperature. The hydrostatic bulk modulus is a single crystal's, in the limit of zero pressure. The minimum conductivity is Cahill's estimate of what vibrations alone would carry in the same solid fully disordered, at high temperature, and isn't the crystal's.", "An elastically stable crystal can still have unstable vibrations.", "The values leave out spin–orbit coupling.", "The remaining notes are on the crystal's structure and ground state.", "The gap in r²SCAN is typically 20 to 30% too narrow, by our tests."], "values": {"bulk_modulus_GPa": 156, "shear_modulus_GPa": 77.3, "young_modulus_GPa": 199, "poisson_ratio": 0.29, "elastically_stable": true, "elastic_constants_GPa": {"C11": 354, "C12": 52.3, "C13": 99.0, "C33": 216, "C44": 48.1, "C66": 104}, "density_g_per_cm3": 6.35, "hydrostatic_bulk_modulus_GPa": 154, "bulk_modulus_bounds_GPa": [154, 158], "shear_modulus_bounds_GPa": [69.6, 84.9], "universal_anisotropy_index": 1.1, "bulk_over_shear_modulus": 2.02, "young_moduli_along_x_y_z_GPa": [309, 309, 168], "linear_compressibilities_along_x_y_z_per_TPa": [1.72, 1.72, 3.05], "longitudinal_sound_speed_km_per_s": 6.39, "transverse_sound_speed_km_per_s": 3.49, "mean_sound_speed_km_per_s": 3.89, "debye_temperature_K": 501, "minimum_lattice_thermal_conductivity_W_per_m_K": 1.4}, "measured": ["Measured on LiTaO3 (R3c): Debye temperature 452 K (diffraction, tantalum-rich crystal, X-ray Debye-Waller factor).", "Measured on LiTaO3 (R3c): Debye temperature 504 K (from elastic constants, tantalum-rich crystal).", "Measured on LiTaO3 (trigonal, R3c): Poisson's ratio 0.207 (298 K, Hill average of single-crystal elastic constants).", "Measured on LiTaO3 (R3c): Young's modulus 200 GPa (approximate value).", "Measured on LiTaO3 (trigonal, R3c): bulk modulus 126.36 GPa (298 K, adiabatic, Hill average of single-crystal elastic constants).", "Measured on LiTaO3 (R3c): bulk modulus 125.9 GPa (single crystal, 298 K, constant E, Reuss value from measured single-crystal elastic constants).", "Measured on LiTaO3 (R3c): bulk modulus 124.6 GPa (single crystal, 298 K, constant E, Reuss value from measured single-crystal elastic constants).", "Measured on LiTaO3 (R3c): density 7.454 g/cm³.", "Measured on LiTaO3 (3m, R3c): density 7.45 g/cm³ (single crystal).", "Measured on LiTaO3 (R3c): density 7450 kg/m³ (single crystal, trigonal 3m).", "Measured on LiTaO3 (R3c): longitudinal speed of sound 6.2 km/s (single crystal).", "Measured on LiTaO3 (R3c): longitudinal speed of sound 6.19 km/s.", "Measured on LiTaO3 (trigonal, R3c): shear modulus 92.02 GPa (298 K, Hill average of measured adiabatic single-crystal elastic constants).", "Measured on LiTaO3 (trigonal, R3c): shear modulus 92.02 GPa (298 K, Hill average of single-crystal elastic constants).", "Measured on LiTaO3 (trigonal, R3c): transverse speed of sound 3.514 km/s (298 K, Hill average of measured adiabatic single-crystal elastic constants).", "Measured on LiTaO3 (trigonal, R3c): transverse speed of sound 3.514 km/s (298 K, Hill average of single-crystal elastic constants)."], "structure": {"cell": {"a": 3.916, "c": 4.022}, "sites": [["Li", "1a", 0, 0, 0], ["Ta", "1b", 0.5, 0.5, 0.2644], ["O", "1b", 0.5, 0.5, 0.7168], ["O", "2c", 0.5, 0, 0.1911]], "relaxed_in": "r²SCAN", "starting_structure": "a calculated one from the Open Quantum Materials Database"}, "ground_state": {"method": "r²SCAN", "program": "dft", "energy_above_hull_meV_per_atom": 93, "magnetic_order": "none"}, "notes_on_the_results": {"notes": ["The remaining notes are on the crystal's structure and ground state.", "The crystal lies 93 meV per atom above another structure of this formula, a measured one (COD 2101846) in space group R3c."]}, "run_times": {"this_property": ["r²SCAN relaxation in a fixed cell for the elastic constants, 5 runs (5 atoms, 288 k-points): from 12 s (1 step) to 35 s (5 steps) on 4 vCPUs (Intel Xeon), summing to 2.3 min."]}}